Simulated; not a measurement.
{"formula": "K3LiMg2Cl8", "space_group": "P-3m1", "property": "band gap", "method": {"name": "HSE06, without phonons or spin–orbit coupling, but for the values that name the coupling", "program": "dft"}, "structure": {"cell": {"a": 7.001, "c": 8.806}, "sites": [["K", "1a", 0, 0, 0], ["K", "2d", "1/3", "2/3", 0.3909], ["Li", "1b", 0, 0, 0.5], ["Mg", "2d", "1/3", "2/3", 0.7989], ["Cl", "2d", "1/3", "2/3", 0.0567], ["Cl", "6i", 0.162, 0.838, 0.6805]], "relaxed_in": "r²SCAN+rVV10", "starting_structure": "a calculated one from the Alexandria database"}, "values": {"band_gap_eV": 6.31, "gap_type": "direct", "valence_top_at": "Γ", "conduction_bottom_at": "Γ", "least_direct_gap_eV": 6.31, "band_gap_with_spin_orbit_eV": 6.31}, "ground_state": {"method": "r²SCAN+rVV10", "program": "dft", "energy_above_hull_meV_per_atom": 78, "band_gap_eV": 5.59, "magnetic_order": "none"}, "notes_on_the_results": {"notes": ["Spin–orbit coupling doesn't change the gap in r²SCAN on this structure, and so is taken not to change HSE06's."], "on_the_method": {"known_error": "In our tests on 19 halides to which it gave over 6 eV, HSE06 was 2 eV narrower than the measured gap on average."}}, "run_times": {"this_property": ["HSE06 single point with band energies (14 atoms, 18 k-points, bands at 2 k-points): 18 s on 16 vCPUs (Intel Xeon).", "r²SCAN single point, 2 runs (14 atoms): 11 s (36 k-points) and 14 s (135 k-points) on 4 vCPUs (Intel Xeon).", "r²SCAN single point with band energies, 2 runs (14 atoms, 36 k-points): 9 s (bands at 4 k-points) and 15 s (bands at 24 k-points) on 4 vCPUs (Intel Xeon).", "r²SCAN+SOC single point with band energies (14 atoms, 36 k-points, with a search for the band edges over many further k-points): 12 s on 16 vCPUs (Intel Xeon).", "Together these used 11 vCPU-minutes.", "Of these, the runs added for a study of the band edges with spin–orbit coupling (methods run: r²SCAN, r²SCAN+SOC) used 6.5 vCPU-minutes.", "A calculation may also rest on runs that weren't added for it."]}}